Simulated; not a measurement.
{"formula": "MgCu4Zn8", "space_group": "I4/mmm", "property": "orbital make-up of the electronic states", "method": {"name": "r²SCAN, with Löwdin's projections of the states", "program": "our DFT code", "known_error": "In our tests on 61 crystals, our DFT code and VASP agreed within 0.05 eV on a centre and 1 point on a share nine times in ten, but another choice of orbitals often changes a share by 10 to 60% of itself, and typically moves a centre by 0.1 eV, or by 0.3 for an early metal's d and 0.7 for a metal's p."}, "notes": ["Our DFT code projects the states on free atoms' orbitals, made orthogonal by Löwdin's method, and our own script averages over energy, so counts and shares are approximate.", "A shell's centre is the mean energy of the middle 80% of its filled states, over all its element's atoms, and its marks are the means around their 10% and 90% points. Its count includes its share of the bonds, so a formally empty shell has one too.", "In our tests against measurement (in arXiv:1505.05245 and arXiv:2007.11150), r²SCAN put the d states of Zn and Cd 1.6 to 3.2 eV too high.", "Energies are from the Fermi level, and states are counted down to −12 eV, or −17 for Zn 3d. A shell may have gaps between its marks, so its centre is a mean and needn't be a level. Weight in a distant band can pull a mark far out, and the centre too.", "Densities of states are of both spins, and are converged to about 5%, except beside narrow peaks and in dips. Those at the Fermi level are averaged over about 0.1 eV, so beside a steep edge they take in its tail."], "caution": "Some of these results are doubtful; see the notes after them.", "values": {"filled_shells": {"Cu 3d": {"electrons_per_atom": 9.8, "centre_eV": -3.65, "lower_mark_eV": -4.8, "upper_mark_eV": -2.7}, "Zn 3d": {"electrons_per_atom": 10.0, "centre_eV": -7.85, "lower_mark_eV": -8.4, "upper_mark_eV": -7.3}}, "states_at_the_fermi_level_per_eV_per_atom": 0.16, "mean_states_per_eV_per_atom_in_ranges_from_the_fermi_level": {"−1.5 to 0 eV": 0.27, "−0.3 to 0 eV": 0.17, "0 to 0.3 eV": 0.2, "0 to 1.5 eV": 0.26}, "shares_at_the_fermi_level_percent": {"Cu 3d": 8, "Zn 3d": 1, "the rest": 90}, "states_at_the_fermi_level_per_eV_per_atom_of_its_element": {"Cu 3d": 0.041, "Zn 3d": 0.004}}, "structure": {"cell": {"a": 8.545, "c": 4.924}, "sites": [["Mg", "2a", 0, 0, 0], ["Cu", "8f", 0.25, 0.25, 0.25], ["Zn", "8i", 0.3451, 0, 0], ["Zn", "8j", 0.283, 0.5, 0]], "relaxed_in": "r²SCAN", "starting_structure": "a calculated one from the Alexandria database"}, "ground_state": {"method": "r²SCAN", "program": "our DFT code", "energy_above_hull_meV_per_atom": 22, "magnetic_order": "none"}, "notes_on_the_results": {"notes": ["Within 1.5 eV of the Fermi level the density of states, per eV and atom and averaged over about 0.1 eV, is highest (0.35) at +0.75 eV. Within 1.5 eV of the Fermi level it is lowest (0.16) at the Fermi level.", "The rest of the states lies in shells that aren't named, such as most elements' outer s, or in no orbital, as between the atoms. At the Fermi level it is so large that the named shells are a poor description. Most metals' empty p shells aren't projected on, so their neighbours' counts and shares take in part of that weight."]}, "run_times": {"this_property": ["Our DFT code, r²SCAN single point with density of states (13 atoms, 8×8×8 k-mesh, 16×16×16 k-mesh for the density of states): 41 s on 16 vCPUs (AMD EPYC)."]}}